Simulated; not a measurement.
{"formula": "HgCdO2", "space_group": "C2/m", "property": "Seebeck coefficient against doping and temperature", "of": {"carriers": "holes"}, "method": {"name": "Boltzmann equation at a constant relaxation time, on r²SCAN's bands with spin–orbit coupling", "program": "The DFT code and BoltzTraP2 26.3.1", "known_error": "In our tests on 18 doped crystals with gaps under 1 eV in r²SCAN, it missed 76 measured coefficients by 24 μV/K in the median, and nine in ten by under 100."}, "notes": ["BoltzTraP2 interpolated the bands from 480 k-points that symmetry leaves distinct, and misses further points near the edges by about 1 meV.", "Each mass is that of one parabolic band with as many holes and the same conductivity or Seebeck coefficient. Those are of the holes alone, and count the undoped crystal's own among them.", "The values without an axis are for grains of all orientations side by side. In so low a symmetry the axes are the conductivity's principal ones, which are found anew at each doping and temperature.", "While one sign of carrier conducts, the coefficient depends on how the relaxation time changes with energy, and not on its length. The second set of values has scattering in proportion to the density of states, which in doped crystals missed measurements by more, nearly always falling short, and sometimes had the wrong sign.", "Doping only moves the Fermi level in the static crystal's bands, which is crude at 10²¹ per cm³. Phonon drag and polarons are left out, and whether the crystal can be so doped or so heated isn't calculated.", "The remaining notes are on the crystal's structure and ground state.", "The gap of an oxide of Zn, Cd, In or tetravalent Sn in r²SCAN is often half the real one."], "caution": "Some of these results are doubtful; see the notes after them.", "structure": {"cell": {"a": 6.043, "b": 3.476, "c": 6.297, "beta": 101.27}, "sites": [["Hg", "2a", 0, 0, 0], ["Cd", "2d", 0, 0.5, 0.5], ["O", "4i", 0.129, 0, 0.3139]], "relaxed_in": "r²SCAN", "starting_structure": "a calculated one from the Materials Project"}, "values": {"net_doping_per_cm3": [1e+18, 1e+19, 1e+20, 1e+21], "seebeck_coefficient_microvolt_per_K": {"300 K": [712, 515, 321, 148], "600 K": [801, 604, 406, 212], "900 K": [416, 635, 444, 247]}, "seebeck_coefficient_with_scattering_by_density_of_states_microvolt_per_K": {"300 K": [603, 407, 225, 110], "600 K": [732, 552, 358, 185], "900 K": [-567, 368, 414, 228]}, "seebeck_coefficient_by_axis_microvolt_per_K": {"best conducting": {"300 K": [710, 513, 320, 147], "600 K": [802, 604, 406, 214], "900 K": [387, 636, 445, 249]}, "second": {"300 K": [692, 494, 302, 133], "600 K": [785, 587, 390, 199], "900 K": [434, 624, 432, 237]}, "third": {"300 K": [766, 568, 369, 172], "600 K": [825, 627, 428, 228], "900 K": [450, 649, 457, 257]}}, "conductivity_over_relaxation_time_1e18_per_ohm_m_s": {"300 K": [0.022, 0.22, 2.2, 21], "600 K": [0.021, 0.21, 2.1, 20], "900 K": [0.031, 0.2, 2.0, 20]}, "conductivity_over_relaxation_time_by_axis_1e18_per_ohm_m_s": {"best conducting": {"300 K": [0.029, 0.29, 2.9, 28], "600 K": [0.027, 0.27, 2.7, 27], "900 K": [0.042, 0.27, 2.7, 27]}, "second": {"300 K": [0.025, 0.25, 2.5, 21], "600 K": [0.021, 0.21, 2.1, 19], "900 K": [0.028, 0.19, 1.9, 18]}, "third": {"300 K": [0.011, 0.11, 1.1, 14], "600 K": [0.014, 0.14, 1.4, 15], "900 K": [0.022, 0.15, 1.5, 15]}}, "undoped_seebeck_coefficient_microvolt_per_K": {"600 K": -414, "900 K": -261}, "undoped_seebeck_coefficient_with_scattering_by_density_of_states_microvolt_per_K": {"600 K": -824, "900 K": -547}, "undoped_seebeck_coefficient_by_axis_microvolt_per_K": {"best conducting": {"600 K": -460, "900 K": -293}, "second": {"600 K": -362, "900 K": -237}, "third": {"600 K": -384, "900 K": -224}}, "undoped_conductivity_over_relaxation_time_1e18_per_ohm_m_s": {"600 K": 0.0007, "900 K": 0.033}, "undoped_conductivity_over_relaxation_time_by_axis_1e18_per_ohm_m_s": {"best conducting": {"600 K": 0.001, "900 K": 0.047}, "second": {"600 K": 0.00064, "900 K": 0.029}, "third": {"600 K": 0.00047, "900 K": 0.022}}, "undoped_carriers_of_each_sign_per_cm3": {"600 K": 7700000000000000.0, "900 K": 3.7e+17}, "fermi_level_below_the_valence_band_top_eV": {"300 K": [-0.13, -0.07, -0.01, 0.07], "600 K": [-0.34, -0.22, -0.1, 0.04], "900 K": [-0.55, -0.38, -0.2, -0.01]}, "conductivity_mass_in_electron_masses": {"300 K": [1.3, 1.3, 1.3, 1.3], "600 K": [1.4, 1.4, 1.4, 1.4], "900 K": [1.4, 1.4, 1.4, 1.4]}, "seebeck_mass_in_electron_masses": {"300 K": [5.5, 5.5, 5.6, 6.0], "600 K": [5.4, 5.4, 5.4, 5.3], "900 K": [4.9, 4.9, 4.9, 4.8]}, "highest_power_factor_over_relaxation_time_1e10_W_per_m_K2_s": {"300 K": 46, "600 K": 92, "900 K": 120}, "doping_at_that_power_factor_per_cm3": {"300 K": 1e+21, "600 K": 1e+21, "900 K": 1e+21}, "seebeck_coefficient_at_that_power_factor_microvolt_per_K": {"300 K": 148, "600 K": 212, "900 K": 247}, "gap_of_these_bands_eV": 0.99}, "ground_state": {"method": "r²SCAN", "program": "dft", "energy_above_hull_meV_per_atom": 0, "magnetic_order": "none"}, "notes_on_the_results": {"notes": ["The undoped crystal's own electrons and holes change the coefficient by 10 μV/K or more up to 10¹⁸ per cm³ at 900 K, and the second set's often at heavier doping and lower temperature too. Those values hang on the gap, and on giving electrons and holes the same relaxation time. r²SCAN usually makes a gap too narrow. HSE06 gives these bands a gap of 1.97 eV.", "The bands have a gap of 0.99 eV, against a gap of 0.95 eV without spin–orbit coupling.", "Within 0.3 eV of their top, the valence bands have maxima at the zone-boundary point k = (1, 0, 0) (one valley), at Γ (one valley, 0.01 eV lower), at the zone-boundary point k = (0.5, 0.5, −0.5) (2 valleys, 0.03 eV lower) and at Γ (one valley, 0.14 eV lower). Here k is in the reciprocal axes of the conventional cell. Valleys with a barrier of under 15 meV between them count as one.", "The undoped values hang on the gap, and the coefficient above all on the assumption that electrons and holes have the same relaxation time. At 600 K they hold only for a perfect crystal, since a real one's defects can outnumber so few carriers. At 600 K the coefficient can be tens of μV/K off, since the sums count no state over 18 kT from the Fermi level. At 300 K the gap is too wide for the sums to give them.", "The highest power factor is sought among the dopings of 10¹⁷ to 10²¹ per cm³ that give the coefficient the carriers' own sign, and leave the Fermi level within 0.5 eV of the gap. At 300, 600 and 900 K it is still rising at one of those limits."]}, "run_times": {"this_property": ["r²SCAN+SOC single point with band energies, 3 runs (4 atoms, 288 k-points): from 9 s (bands at 54 k-points) to 26 s (bands at 294 k-points) on 16 vCPUs, summing to 54 s.", "BoltzTraP2, band interpolation and Boltzmann transport (4 atoms, 5 bands, 480 irreducible k-points): 10 s on 4 vCPUs (Intel Xeon).", "BoltzTraP2, band interpolation and search for valleys (4 atoms, 5 bands, 480 irreducible k-points): 8 s on 4 vCPUs (Intel Xeon).", "Together these used 16 vCPU-minutes."]}}